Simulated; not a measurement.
{"formula": "BiTaO4", "space_group": "Pnc2", "property": "electronic permittivity and Born charges", "method": {"name": "HSE06 perturbation theory, with the ions held, on the structure from r²SCAN", "program": "dft", "known_error": "In our tests of HSE06 on 19 crystals without moments, the electronic permittivity was typically 2% from the measured one, and at worst 35% too low."}, "notes": ["The indices and the reflectance, at normal incidence, hold well below the gap and above the vibrations, and the polarisability is by Clausius and Mossotti's relation. A single permittivity is a mean over directions, and the single index and the reflectance follow from the mean electronic permittivity. The principal indices are listed lowest first, and the birefringence is their spread.", "Tensors have x along a and y in the plane of a and b, and a Born tensor is that of the atom at its site's listed position, with a row for each direction of the field. An element's sites are numbered in the structure's order.", "The structure's stability wasn't tested in HSE06.", "The values leave out spin–orbit coupling.", "The remaining notes are on the crystal's structure and ground state.", "With spin–orbit coupling a gap in r²SCAN is usually too narrow, so it needn't be nearer the real one than the gap without."], "caution": "The crystal's structure or ground state is in some doubt; see the notes after the results.", "values": {"electronic_permittivity": 5.15, "refractive_index": 2.27, "principal_refractive_indices": [2.146, 2.276, 2.377], "birefringence": 0.231, "reflectance_below_the_gap": 0.151, "electronic_polarisability_Å3_per_formula_unit": 11.4, "electronic_permittivity_tensor": [[5.65, 0, 0], [0, 5.18, 0], [0, 0, 4.61]], "born_charges_e": [{"site": "Bi", "mean": 5.0, "tensor": [[5.46, 0.91, 0], [0.44, 5.04, 0], [0, 0, 4.52]]}, {"site": "Ta", "mean": 6.57, "tensor": [[7.31, 0.27, 0], [0.55, 6.77, 0], [0, 0, 5.63]]}, {"site": "O1", "mean": -2.91, "tensor": [[-3.75, 1.2, -1.04], [1.06, -2.54, -0.73], [-0.58, -0.7, -2.44]]}, {"site": "O2", "mean": -2.88, "tensor": [[-2.64, 1.26, 0.29], [1.3, -3.37, -1.37], [0.43, -1.39, -2.63]]}]}, "structure": {"cell": {"a": 5.431, "b": 5.301, "c": 5.718}, "sites": [["Bi", "2a", 0, 0, 0], ["Ta", "2b", 0.5, 0, 0.3983], ["O", "4c", 0.2023, 0.1644, 0.3031], ["O", "4c", 0.3573, 0.742, 0.1037]], "relaxed_in": "r²SCAN", "starting_structure": "a calculated one from the Alexandria database"}, "ground_state": {"method": "r²SCAN", "program": "dft", "energy_above_hull_meV_per_atom": 61, "magnetic_order": "none"}, "notes_on_the_results": {"notes": ["The remaining notes are on the crystal's structure and ground state.", "The crystal lies 61 meV per atom above another structure of this formula, a measured one (COD 1532721) in space group Pnna.", "Without spin–orbit coupling, a wide gap in r²SCAN of an oxide of Bi is typically within about 10% of the measured edge of absorption."]}, "run_times": {"this_property": ["HSE06 single point (12 atoms, 3×3×3 k-mesh): 8 s on 16 vCPUs (AMD EPYC).", "HSE06 DFPT permittivity and Born charges with their ground state (12 atoms, 3×3×3 k-mesh, further k-points of its own for the field's response): 65 s on 16 vCPUs (Intel Xeon).", "Together these used 19 vCPU-minutes."]}}